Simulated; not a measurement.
{"formula": "Fr2NaCrCl6", "space_group": "Fm-3m", "property": "magnetocrystalline anisotropy and orbital moments", "method": {"name": "r²SCAN with spin–orbit coupling, in the projected form, by second variation", "program": "dft", "known_error": "On insulators with first-row d³ or high-spin d⁵ ions in our tests, it missed the measured anisotropy by up to 0.35 meV per magnetic atom. On eight of those in the DFT code, second variation missed by up to 0.13 meV, which was half of that crystal's measured value, and gave the wrong sign for one with a tiny anisotropy. r²SCAN has no unique form for spins that can tilt. On 60 random magnets with small cells, in the DFT code but with older PAW data and coarser k-meshes, the spin–orbit part in its multicollinear form, which we trust less, differed from the projected form's by a median of 21%, and had the other sign for 6. In the projected form, second variation came within 10% of self-consistent runs for 56 of the 58 of those that had both."}, "notes": ["Spin–orbit coupling is added to the collinear state by second variation. In r²SCAN the spin moments within atomic spheres are Cr ±2.70 μB. This calculation leaves out the U, so its moments and gap differ from the ground state's. Without spin–orbit coupling, and on a rough k-mesh, the gap is about 2.6 eV.", "With so heavy an element, second variation can be a third off a self-consistent result.", "The anisotropy is for 0 K, and includes the dipolar energy. We haven't tested the orbital moments against measurements.", "The remaining notes are on the crystal's structure and ground state.", "Nearly all the compounds of Fr from which the hull is built are copies of like elements' compounds, so a missing competing phase is likelier than usual.", "In our tests on five chlorides and bromides, the gap in r²SCAN with a U was up to 1.5 eV too narrow.", "r²SCAN+U+rVV10 can choose the wrong magnetic order, or give one to a crystal that really has none."], "caution": "Some of these results are doubtful; see the notes after them.", "structure": {"cell": {"a": 10.304}, "sites": [["Fr", "8c", 0.25, 0.25, 0.25], ["Na", "4a", 0, 0, 0], ["Cr", "4b", 0.5, 0.5, 0.5], ["Cl", "24e", 0.2697, 0, 0]], "relaxed_in": "r²SCAN+U+rVV10 (U = 1 eV on Cr)", "starting_structure": "a guess, made by putting other elements into another crystal's structure, with its cell estimated from like compounds, by learned potentials and a fit to DFT's volumes"}, "values": {"anisotropy_constant_MJ_per_m3": -0.0022, "anisotropy_energy_meV_per_magnetic_atom": -0.0037, "easy_plane_at_right_angles_to": "c", "direction_is_clear_of_the_known_error": false, "orbital_moments_μB": {"spins along c": {"Cr": -0.017}, "spins along a": {"Cr": -0.017}}}, "ground_state": {"method": "r²SCAN+U+rVV10", "program": "dft", "energy_above_hull_meV_per_atom": 0, "magnetic_order": "antiferromagnetic"}, "notes_on_the_results": {"notes": ["In the calculated order, spins are opposed in 2/3 of the Cr–Cr pairs at 7.29 Å and in none at 10.30 Å. The real crystal's pattern can be another.", "The spins come out lying in the plane at right angles to c. Along c they cost 0.0037 meV per magnetic atom more, so K = −0.0022 MJ/m³. K is less than semilocal functionals usually miss by in an insulator, so which direction is easier isn't settled. The order has less symmetry than the crystal, and this is for the domain whose spins are reversed by the shortest step along [011] and kept by that along [110].", "In meV per magnetic atom, the energy along a less that along c is made of +0.0020 from spin–orbit coupling in second variation and −0.0057 from the dipolar fields between the atoms (without a sample's shape). Half the change in each element's spin–orbit energy is Fr +0.0011, Na +0.0000, Cr +0.0010, Cl −0.0001. That splits what two elements cause together equally between them, and would add up to the first part if second order were exact.", "Orbital moments are means over a site's atoms, projected on orthogonalised (Löwdin) atomic orbitals, in second variation, and positive where parallel to the atom's spin.", "The dipolar part is summed over the spin density of the run without spin–orbit coupling. It leaves out each atom's field on itself, taking an atom to be all the points that lie nearest to it.", "In its projected form, r²SCAN sees the spin density only along the direction that is being tested, so a tilt of the spins away from that direction has no exchange field.", "By the DFT code's own check, second variation's spin–orbit part may be off even in sign, through terms of higher order in the coupling or too coarse a k-mesh.", "The finest k-mesh has 256 points, with a smearing of 0.05 eV. The directions are compared by their free energies at that smearing. The PAW data and the cutoff, of 528 eV, are the defaults of the DFT code.", "The remaining notes are on the crystal's structure and ground state.", "The spins lie 7.3 Å or more apart and hardly couple, so they would be paramagnetic at all but the lowest temperatures."]}, "run_times": {"this_property": ["r²SCAN single point (20 atoms, 32 k-points, spin-polarised): 20 s on 8 vCPUs (Intel Xeon).", "NumPy and SciPy, dipolar sum over the spin density: 17 s on 8 vCPUs (Intel Xeon).", "r²SCAN single point with force-theorem magnetic anisotropy, continued from the converged state, 2 runs (20 atoms, 32 k-points, spin-polarised): 90 s and 3.6 min (256-point k-mesh for the non-self-consistent bands) on 8 vCPUs (Intel Xeon).", "Together these used 45 vCPU-minutes."]}}